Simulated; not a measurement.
{"formula": "YbYS3", "space_group": "Cmcm", "property": "electric field gradients and quadrupole couplings", "method": {"name": "r²SCAN", "program": "dft", "known_error": "In our tests on 74 crystals, none a known magnet or with a U, 83 quadrupole couplings lay typically 10% from the measured ones, but small ones can be far off, and in four salts with nearly degenerate d orbitals Fe's Mössbauer splittings were mostly 1.6 to 3 times too large."}, "notes": ["The gradients are for atoms at rest. Vzz is the tensor's principal value of largest size. A coupling is the size of eQVzz/h, for the isotope's tabulated quadrupole moment Q (Stone, IAEA, INDC(NDS)-0833, 2021). A site's number counts its element's sites in the structure's order.", "Spin–orbit coupling is left out, which can move the gradients at and beside Yb. In our tests it moved some heavy elements' by next to nothing, and Bi's in Bi₂Se₃ by over half.", "The gradients are those of the magnetic state, whose order, uneven filling of the orbitals or slight distortion can give a site a gradient or an asymmetry that the structure's symmetry forbids. Where it makes a site's atoms differ, the largest is given. An NQR line leaves out the hyperfine field of that order, which would split it.", "The remaining notes are on the crystal's structure and ground state.", "r²SCAN binds trivalent Yb too weakly, by about 0.6 eV for each Yb atom beyond its usual error, and divalent YbCl₂ by 0.4, in our tests against measurement. It also puts Yb's filled 4f levels too high, which narrows the gap of a compound of divalent Yb or closes it.", "Beside the open 4f shell of trivalent Ce, Eu or Yb, the gap in r²SCAN usually opens at the 4f levels, and was 4 to 8 times too narrow in our tests on five oxides.", "r²SCAN can choose the wrong magnetic order, or give one to a crystal that really has none."], "caution": "Some of these results are doubtful; see the notes after them.", "values": {"sites": {"Yb": {"Vzz_1e21_V_per_m2": null}, "Y": {"Vzz_1e21_V_per_m2": -6.01, "asymmetry": 0.95}, "S1": {"Vzz_1e21_V_per_m2": -1.57, "asymmetry": 0.72, "Vzz_axis": "along a", "isotope": "33S", "quadrupole_coupling_size_MHz": 2.63, "highest_NQR_line_MHz": 1.43}, "S2": {"Vzz_1e21_V_per_m2": 0.74, "asymmetry": 0.19, "Vzz_axis": "at 81° to its shortest bond (to Yb)", "isotope": "33S", "quadrupole_coupling_size_MHz": 1.24, "highest_NQR_line_MHz": 0.622}}}, "structure": {"cell": {"a": 3.793, "b": 12.473, "c": 9.424}, "sites": [["Yb", "4a", 0, 0, 0], ["Y", "4c", 0, 0.2508, 0.25], ["S", "4c", 0, 0.9057, 0.25], ["S", "8f", 0, 0.3548, 0.571]], "relaxed_in": "r²SCAN", "starting_structure": "a guess, made by putting other elements into another crystal's structure, and relaxing or resizing it with learned potentials"}, "ground_state": {"method": "r²SCAN", "program": "dft", "energy_above_hull_meV_per_atom": 43, "magnetic_order": "antiferromagnetic", "kind_of_order_is_decided_in_this_method": false}, "notes_on_the_results": {"notes": ["In 10²¹ V/m², Vzz comes out as +7.16 (asymmetry 0.08) at Yb. That isn't given as a value, since the f shell may be partly filled, and this calculation can't be relied on for which of its orbitals are filled.", "By Löwdin's projections, S1's p orbital along the axis of Vzz holds 1.58 electrons, and the two across it 1.57 each on average; S2's p orbital along the axis of Vzz holds 1.56 electrons, and the two across it 1.59 each on average. These counts move charge from anions to cations, so they compare only between sites with like neighbours, and to about 0.03 electron. In our tests an imbalance of under 0.2 electron followed the gradient poorly.", "Where the asymmetry is near 1, Vzz's sign and axis say little.", "The remaining notes are on the crystal's structure and ground state.", "Learned potentials relaxed some other structures of this formula and put them higher, and DFT didn't calculate them, so one may still be lower.", "The magnetic order is undecided, since the states that were compared may fill their orbitals differently."]}, "run_times": {"this_property": ["r²SCAN single point with electric field gradients (20 atoms, 240 k-points, spin-polarised): 65 s on 16 vCPUs (AMD EPYC).", "r²SCAN single point (20 atoms, 240 k-points, spin-polarised): 1.9 min on 16 vCPUs (AMD EPYC).", "Together these used 48 vCPU-minutes."]}}